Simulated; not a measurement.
{"formula": "Hg3BeTe4", "space_group": "P-43m", "property": "electronic permittivity and Born charges", "method": {"name": "HSE06 perturbation theory, with the ions held, on the structure from r²SCAN+rVV10", "program": "dft", "known_error": "In our tests of HSE06 on 19 crystals without moments, the electronic permittivity was typically 2% from the measured one, and at worst 35% too low."}, "notes": ["The structure's stability wasn't tested in HSE06.", "The remaining notes are on the crystal's structure and ground state.", "The ground state's two gaps alone don't show whether spin–orbit coupling has inverted the bands.", "Without spin–orbit coupling, a narrow gap in r²SCAN+rVV10 of a compound of Sb, Te, Hg or Tl can be too wide as well as too narrow.", "With spin–orbit coupling a gap in r²SCAN+rVV10 is usually too narrow, unless the bands are inverted, so it needn't be nearer the real one than the gap without."], "caution": "Some of these results are doubtful; see the notes after them.", "structure": {"cell": {"a": 6.295}, "sites": [["Hg", "3c", 0, 0.5, 0.5], ["Be", "1a", 0, 0, 0], ["Te", "4e", 0.227, 0.227, 0.227]], "relaxed_in": "r²SCAN+rVV10", "starting_structure": "a calculated one, made by putting other elements into a structure from the Materials Project or the Crystallography Open Database and relaxing it with the learned potential PET-OMat"}, "values": {"electronic_permittivity": null, "refractive_index": null, "principal_refractive_indices": null, "birefringence": null, "reflectance_below_the_gap": null, "electronic_polarisability_Å3_per_formula_unit": null, "electronic_permittivity_tensor": null, "born_charges_e": null}, "ground_state": {"method": "r²SCAN+rVV10", "program": "dft", "energy_above_hull_meV_per_atom": 28, "magnetic_order": "none"}, "notes_on_the_results": {"notes": ["The field's first k-mesh was too coarse, so HSE06's response is from a finer one.", "The numbers that follow are only as calculated, and are too unsure to count as results. The response to a field didn't converge with the k-points of our usual mesh, nor with those of a finer one. The DFT code puts the error of ε∞ at 1.8.", "Electronic permittivity ε∞, with the ions held: 10.14. Well below the gap and above the vibrations, the mean gives a refractive index of 3.184.", "Born charges in e, as means over directions: Hg +2.80 (principal values +2.43, +2.98 and +2.98), Be +1.42, Te −2.45.", "Where the gap without exact exchange is narrow or closed, as it is here, HSE06's electronic permittivity can be far off.", "Spin–orbit coupling may invert the bands, and these values, which leave it out, could then be far off."]}, "run_times": {"this_property": ["HSE06 single point (8 atoms, 32 k-points): 15 s on 16 vCPUs (AMD EPYC).", "HSE06 DFPT permittivity and Born charges with their ground state, 2 runs (8 atoms, 2×2×2 k-mesh for the exact exchange in that response): 9.6 min (32 k-points, 144-point k-mesh for the field's response in a reduced basis) and 15 min (128 k-points, 360-point k-mesh for the field's response in a reduced basis) on 32 vCPUs (AMD EPYC).", "Together these used 13 vCPU-hours."]}}